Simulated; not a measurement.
{"formula": "ZrIr2Pd", "space_group": "P4/mmm", "property": "optical response and colour of a metal", "method": {"name": "r²SCAN", "program": "dft", "known_error": "In our tests on 21 metals, its reflectance near 633 nm missed the measured one by 4 percentage points in the median, but by 19 to 28 in copper, TiN and AuAl₂, and in an earlier test by 38 in VN."}, "notes": ["The spectrum is that of independent particles, without local fields or spin–orbit coupling. The free electrons' damping isn't calculated, but taken as 0.1 eV. The transitions between bands are smeared by 0.1 eV, and their lifetimes, which would smooth peaks and dips, are left out.", "A reflectance is a flat surface's at normal incidence, and the colour is that of its mirror reflection in daylight. They and ε are means over polarisations. The film is free-standing and has that mean ε, and the sunlight is AM1.5G. The sphere is far smaller than the wavelength, and a value for a range is a mean over photon energy. The dip is the lowest clear local minimum from 390 to 750 nm, and its place is only rough.", "The lowest plasmon is taken as the first energy at which ε₁ rises through zero with an ε₂ under 2, or under 5 if that zero is sharp. The strongest peak of energy loss can lie far higher. Over 8 eV ε₁ often grazes zero, so the plasmon can be many eV wide, and another zero could have counted. Its energy hasn't been tested against measurement."], "values": {"unscreened_plasma_energy_of_free_electrons_eV": 5.6, "least_unscreened_plasma_energy_over_polarisations_eV": 5.03, "polarisation_of_plasmon_and_onset": "across c", "lowest_plasmon_eV": 13.27, "interband_onset_eV": null, "reflectance_percent": {"450 nm": 60, "550 nm": 52, "633 nm": 49, "650 nm": 50}, "permittivity_at_633_nm": {"ε1": 8.9, "ε2": 20}, "dip_in_reflectance": {"wavelength_nm": 620, "reflectance_percent": 49}, "interband_ε2": {"0.5 eV": 22, "0.75 eV": 54, "1 eV": 39, "1.25 eV": 25, "1.5 eV": 25, "2 eV": 20, "3 eV": 29, "5 eV": 12}, "colour_CIELAB": {"L*": 77, "a*": 1, "b*": -7, "C*": 7}, "sunlight_absorbed_by_an_opaque_piece_percent": 41, "daylight_through_a_10_nm_film_percent": 18, "width_of_hyperbolic_range_eV": 0.0, "absorption_of_a_small_sphere_in_water_um2_per_um3": {"400 to 700 nm": 8.1, "700 to 1350 nm": 4.7}, "mean_interband_ε2_from_800_to_2500_nm": 35}, "structure": {"cell": {"a": 3.993, "c": 3.914}, "sites": [["Zr", "1a", 0, 0, 0], ["Ir", "2e", 0, 0.5, 0.5], ["Pd", "1c", 0.5, 0.5, 0]], "relaxed_in": "r²SCAN", "starting_structure": "a calculated one from the Alexandria database"}, "ground_state": {"method": "r²SCAN", "program": "dft", "energy_above_hull_meV_per_atom": 88, "magnetic_order": "none"}, "notes_on_the_results": {"notes": ["The free electrons' plasma energy is 5.60 eV (5.9 across c and 5.0 along c). The plasmon is given for light polarised across c, where the crystal conducts best. That polarisation's ε₁ first rises through zero at 1.72 eV, but with an ε₂ of 20 that is too damped to count as a plasmon. The lowest zero that is sharp, or has little loss, is the plasmon at 13.27 eV.", "Up to 8 eV, the mean ε₂ of the transitions between bands has local peaks of 55 at 0.8 eV and 36 at 2.7 eV. For light polarised across c, the ε₂ of the transitions between bands is already over 1 at 0.3 eV, the lowest energy that is looked at, so no onset is given. A clear window, in which it stays under 1 just above the plasmon, is looked for only where the plasmon lies under 5 eV.", "At 633 nm, depending on the polarisation, it reflects 47% across c and 53% along c, a contrast of 5 points by the unrounded values.", "Between 0.5 and 5 eV, a small sphere of it in water absorbs with its most prominent peak at 3.16 eV, where its cross-section for each volume is 13 μm² per μm³ and ε is 2.7 + 22i for the polarisation that absorbs most. By 5 eV that cross-section has risen further, to 41. The sphere's plasmon needs ε₁ near −3.5 and a small ε₂.", "From 0.93 eV to 1.72 eV, ε₁ is negative for one polarisation and positive for another, and that is the widest of several such stretches. But to count as hyperbolic it has to be larger in size than ε₂ in both, and no such range is 0.05 eV wide. Within that stretch it comes nearest at 1.26 eV, where ε is −11 + 28i across c and 9.3 + 23i along c."]}, "run_times": {"this_property": ["r²SCAN single point with independent-particle optics (4 atoms, 896 k-points, 448-point k-mesh for the optics, 73 bands, k·p interpolation between the k-points): 41 s on 4 vCPUs (Intel Xeon)."]}}